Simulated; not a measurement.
{"formula": "Cu3GaAl2Se6", "space_group": "C2", "property": "dielectric response", "method": {"name": "r²SCAN perturbation theory, at 0 K", "program": "dft", "known_error": "In our tests against measurements, in r²SCAN, electronic permittivities over 5, in transition metals' compounds, were typically 16% too high (12 crystals), and static ones under 20 in those compounds were 13% off (10, mostly measured at room temperature)."}, "notes": ["In our tests on crystals that have gaps under 1.5 eV and no Pb or Bi, the electronic permittivity was up to 40% off.", "Our six compounds of Cu had electronic permittivities 15 to 38% too high.", "The indices and the reflectance, at normal incidence, hold well below the gap and above the vibrations, and the polarisability is by Clausius and Mossotti's relation. A single permittivity is a mean over directions, and the single index and the reflectance follow from the mean electronic permittivity. The principal indices are listed lowest first, and the birefringence is their spread.", "Tensors have x along a and y in the plane of a and b, and a Born tensor is that of the atom at its site's listed position, with a row for each direction of the field. An element's sites are numbered in the structure's order.", "The listed frequencies are harmonic, at Γ and transverse, with each degenerate set given once. Stability away from Γ wasn't calculated.", "The static permittivity is for a cell that keeps its shape, so it leaves out any part from a piezoelectric strain.", "The remaining notes are on the crystal's structure and ground state.", "r²SCAN puts Cu's and Ag's filled d levels too high, so such a compound's gap is typically 0.6 to 1.1 eV too narrow, and can close."], "caution": "Some of these results are doubtful; see the notes after them.", "structure": {"cell": {"a": 7.919, "b": 11.061, "c": 12.521, "beta": 108.43}, "sites": [["Cu", "2a", 0, 0, 0], ["Cu", "2b", 0, 0.2517, 0.5], ["Cu", "4c", 0.1665, 0.5008, 0.3336], ["Cu", "4c", 0.1666, 0.75, 0.8328], ["Ga", "4c", 0.1668, 0.2505, 0.8337], ["Al", "2a", 0, 0.5005, 0], ["Al", "2b", 0, 0.7507, 0.5], ["Al", "4c", 0.1669, 1.0006, 0.3334], ["Se", "4c", 0.0822, 0.6245, 0.1665], ["Se", "4c", 0.0814, 0.8758, 0.6656], ["Se", "4c", 0.0834, 0.3765, 0.6662], ["Se", "4c", 0.0845, 0.1244, 0.1669], ["Se", "4c", 0.25, 0.3762, 0.0013], ["Se", "4c", 0.2495, 0.626, 0.5011]], "relaxed_in": "r²SCAN", "starting_structure": "a guess, made by putting other elements into another crystal's structure, and relaxing or resizing it with learned potentials"}, "values": {"static_permittivity": 9.75, "electronic_permittivity": 7.7, "ionic_permittivity": 2.05, "refractive_index": 2.77, "principal_refractive_indices": [2.772, 2.773, 2.779], "birefringence": 0.007, "reflectance_below_the_gap": 0.221, "electronic_polarisability_Å3_per_formula_unit": 42.9, "static_permittivity_tensor": [[9.61, 0, 0], [0, 10.1, 0], [0, 0, 9.58]], "electronic_permittivity_tensor": [[7.72, 0, 0], [0, 7.69, 0], [0, 0, 7.68]], "born_charges_e": [{"site": "Cu1", "mean": 0.83, "tensor": [[0.87, 0, 0.15], [0, 0.78, 0], [-0.14, 0, 0.83]]}, {"site": "Cu2", "mean": 0.85, "tensor": [[0.87, 0, -0.08], [0, 0.85, 0], [0.08, 0, 0.83]]}, {"site": "Cu3", "mean": 0.85, "tensor": [[0.86, -0.02, 0.12], [-0.02, 0.8, 0.05], [-0.12, 0.02, 0.88]]}, {"site": "Cu4", "mean": 0.83, "tensor": [[0.83, 0, -0.08], [0.01, 0.83, 0], [0.08, -0.06, 0.84]]}, {"site": "Ga", "mean": 2.65, "tensor": [[2.61, 0, -0.03], [0, 2.77, 0.03], [0.03, -0.08, 2.56]]}, {"site": "Al1", "mean": 2.51, "tensor": [[2.44, 0, 0.36], [0, 2.72, 0], [-0.41, 0, 2.36]]}, {"site": "Al2", "mean": 2.6, "tensor": [[2.5, 0, -0.08], [0, 2.69, 0], [0.08, 0, 2.6]]}, {"site": "Al3", "mean": 2.55, "tensor": [[2.47, -0.06, 0.21], [-0.04, 2.68, -0.15], [-0.18, 0.11, 2.51]]}, {"site": "Se1", "mean": -1.69, "tensor": [[-1.7, -0.51, -0.28], [-0.37, -1.75, -0.56], [-0.07, -0.52, -1.62]]}, {"site": "Se2", "mean": -1.74, "tensor": [[-1.7, 0.43, 0.12], [0.43, -1.76, -0.42], [0.13, -0.44, -1.78]]}, {"site": "Se3", "mean": -1.7, "tensor": [[-1.65, -0.51, 0.1], [-0.53, -1.78, 0.35], [0.26, 0.52, -1.67]]}, {"site": "Se4", "mean": -1.69, "tensor": [[-1.69, 0.53, -0.28], [0.4, -1.74, 0.55], [-0.15, 0.44, -1.64]]}, {"site": "Se5", "mean": -1.69, "tensor": [[-1.67, 0.5, 0.1], [0.53, -1.77, -0.39], [0.31, -0.47, -1.64]]}, {"site": "Se6", "mean": -1.75, "tensor": [[-1.71, 0.4, -0.14], [0.39, -1.81, 0.39], [-0.11, 0.48, -1.75]]}], "infrared_active_frequencies_cm-1": [48, 50, 58, 59, 62, 62, 64, 65, 65, 66, 77, 78, 79, 81, 86, 89, 90, 95, 103, 105, 107, 110, 116, 118, 149, 150, 157, 157, 159, 160, 167, 167, 178, 178, 180, 181, 182, 184, 185, 187, 189, 190, 190, 192, 194, 194, 198, 199, 205, 206, 210, 240, 240, 242, 243, 245, 250, 334, 337, 343, 346, 347, 351, 352, 354, 362, 363, 366, 373], "permittivity_that_each_adds": [0.0, 0.0, 0.0, 0.0, 0.0, 0.0, 0.0, 0.0, 0.0, 0.0, 0.0, 0.0, 0.0, 0.0, 0.02, 0.0, 0.0, 0.0, 0.01, 0.0, 0.02, 0.01, 0.0, 0.0, 0.0, 0.0, 0.03, 0.0, 0.06, 0.03, 0.01, 0.0, 0.01, 0.0, 0.01, 0.06, 0.01, 0.0, 0.0, 0.02, 0.01, 0.06, 0.05, 0.14, 0.01, 0.0, 0.0, 0.0, 0.0, 0.0, 0.0, 0.1, 0.16, 0.0, 0.14, 0.08, 0.03, 0.19, 0.05, 0.12, 0.11, 0.07, 0.16, 0.05, 0.12, 0.0, 0.06, 0.0, 0.04], "other_optical_frequencies_cm-1": [], "highest_polar_longitudinal_frequency_cm-1": 381}, "ground_state": {"method": "r²SCAN", "program": "dft", "energy_above_hull_meV_per_atom": 1, "magnetic_order": "none"}, "notes_on_the_results": {"notes": ["The k-mesh may be coarse for the vibrations. It wasn't refined further, since a small error in their forces would change the static permittivity by under 4%.", "The least direct gap is only 1.12 eV in r²SCAN, whose gaps are usually too narrow, so the electronic permittivity and the figures that grow with it may be too large. In our tests r²SCAN's ε∞ was 7% above measurement in GaAs, but 29% in Cu₂O, whose band edge has d states.", "Of the 2.05 that the ions add to the mean permittivity, 0.19 comes from the vibration at 334 cm⁻¹ (kinetic energy 73% Al and 27% Se). The lowest vibration that adds 0.1 or more is at 192 cm⁻¹ (66% Se and 32% Cu), and adds 0.14. The polar vibrations' mean frequency, weighted by what each adds and taken over inverse squares, is 248 cm⁻¹. That leaves out those under 157 cm⁻¹, which together add only 0.08.", "The lowest optical vibration's kinetic energy is 52% Se, 32% Cu and 13% Ga, and the highest one's 84% Al and 15% Se."]}, "run_times": {"this_property": ["r²SCAN DFPT Γ-point phonons, permittivity and Born charges with their ground state (24 atoms, 45 k-points, 192-point k-mesh for the density and further k-points of its own for the field's response): 12 min on 16 vCPUs (AMD EPYC)."]}}